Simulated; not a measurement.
{"formula": "BaB6", "space_group": "Pm-3m", "property": "the elastic constants, and the bulk, shear and Young's moduli", "method": {"name": "small strains, starting from the crystal as relaxed in rVV10", "program": "VASP 6.6.1", "run_in": "rVV10", "as_run": ["VASP strained the relaxed crystal, in rVV10."], "in_general": "The cell is strained slightly along each independent direction, its atoms are relaxed, and the elastic constants are read from the stresses, in the ground state's own method and magnetic order. The moduli are Hill's means for a dense polycrystal at 0 K. They say how a perfect crystal gives at first, and nothing of when it yields or breaks. Our DFT code, VASP or ABINIT gives the forces and stresses, and our own scripts fit the constants to them. Outside our DFT code they also relax the atoms, and they correct VASP's stress for its cutoff."}, "notes": ["VASP strained the relaxed crystal, in rVV10."], "structure": {"cell": {"a": 4.275}, "sites": [["Ba", "1a", 0, 0, 0], ["B", "6f", 0.2055, 0.5, 0.5]], "relaxed_in": "rVV10", "starting_structure": "a measured one from the Crystallography Open Database"}, "values": {"bulk_modulus_in_GPa": 146, "shear_modulus_in_GPa": 132, "Young's_modulus_in_GPa": 304}, "notes_on_the_results": {"notes": ["Elastic constants in GPa (atoms relaxed under strains of about 2%): C₁₁ = 379, C₁₂ = 30.3, C₄₄ = 109.", "A polycrystal, by Hill's mean: bulk modulus 146 GPa, shear modulus 132 GPa, Young's modulus 304 GPa, Poisson's ratio 0.15."]}, "run_times": {"this_calculation": ["The learned potential PET-OMat, finite-difference Hessian to precondition DFT's relaxation, 2 runs (7 atoms): 11 s each on 4 vCPUs (AMD EPYC).", "VASP, rVV10 relaxation in a fixed cell for the elastic constants, 2 runs (7 atoms, 16×16×16 k-mesh, 3 steps): 5.6 to 5.7 min each on 16 vCPUs (AMD EPYC).", "Together these used 3.0 vCPU-hours."]}}